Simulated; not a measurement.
{"formula": "KCd(CO3)F", "space_group": "P-6c2", "property": "Raman spectrum", "method": {"name": "harmonic modes at Γ, from force constants, Born charges and Raman tensors by perturbation theory in r²SCAN, with Placzek's formula for a powder's areas at 532 nm and 300 K, off resonance", "program": "The DFT code, with our own scripts for the modes, their symmetries and their areas", "known_error": "In our tests on 40 insulators, half of 110 measured Raman lines were met within 1.4%, and nine in ten within 7%; the line of largest area was the one that is measured strongest in 8 of 10 crystals (whose spectra we took from memory), and no efficiency was set against a measured one."}, "notes": ["Strongest means of largest area. Widths aren't calculated, and a narrow line may stand taller.", "Only a few kinds of bond are examined in naming a mode's motion, so it may also stretch others.", "Stability away from Γ wasn't calculated.", "The remaining notes are on the crystal's structure and ground state.", "The gap in r²SCAN is typically 20 to 30% too narrow, by our tests."], "caution": "The crystal's structure or ground state is in some doubt; see the notes after the results.", "structure": {"cell": {"a": 5.124, "c": 8.9}, "sites": [["K", "2a", 0, 0, 0], ["Cd", "2d", "1/3", "2/3", 0.25], ["C", "2f", "2/3", "1/3", 0.25], ["O", "6k", 0.3858, 0.1308, 0.25], ["F", "2c", "1/3", "2/3", 0]], "relaxed_in": "r²SCAN", "starting_structure": "a measured one from the Crystallography Open Database"}, "values": {"lines_allowed_by_symmetry": 15, "strongest_line_cm-1": 267, "strongest_line_percent_of_area": 36, "strongest_line_efficiency_1e-9_per_cm_per_sr": 58, "total_efficiency_1e-9_per_cm_per_sr": 160, "lines": [{"frequency_cm-1": 62, "symmetry": "E′", "area_percent_of_strongest": "<1", "kinetic_energy_and_motion": "Cd 71%, O 23%"}, {"frequency_cm-1": 85, "symmetry": "E″", "area_percent_of_strongest": 53, "kinetic_energy_and_motion": "F 77%, O 23%"}, {"frequency_cm-1": 99, "symmetry": "E″", "area_percent_of_strongest": "<1", "kinetic_energy_and_motion": "K 94%"}, {"frequency_cm-1": 106, "symmetry": "E′", "area_percent_of_strongest": 6, "kinetic_energy_and_motion": "F 60%, K 40%"}, {"frequency_cm-1": 122, "symmetry": "E′", "area_percent_of_strongest": 9, "kinetic_energy_and_motion": "K 42%, F 31%, Cd 25%"}, {"frequency_cm-1": 165, "symmetry": "E″", "area_percent_of_strongest": 28, "kinetic_energy_and_motion": "O 93%; turns CO₃ groups"}, {"frequency_cm-1": 177, "symmetry": "E″", "area_percent_of_strongest": 36, "kinetic_energy_and_motion": "O 78%, F 21%; turns CO₃ groups"}, {"frequency_cm-1": 219, "symmetry": "E′", "area_percent_of_strongest": "<1", "kinetic_energy_and_motion": "O 57%, Cd 28%; shifts CO₃ groups"}, {"frequency_cm-1": 221, "symmetry": "E′", "area_percent_of_strongest": 1, "kinetic_energy_and_motion": "O 57%, Cd 26%; shifts CO₃ groups"}, {"frequency_cm-1": 267, "symmetry": "A1′", "area_percent_of_strongest": 100, "kinetic_energy_and_motion": "O 100%; turns CO₃ groups"}, {"frequency_cm-1": 728, "symmetry": "E′", "area_percent_of_strongest": 2, "kinetic_energy_and_motion": "O 93%; bends CO₃ groups"}, {"frequency_cm-1": 728, "symmetry": "E′", "area_percent_of_strongest": "<1", "kinetic_energy_and_motion": "O 93%; bends CO₃ groups"}, {"frequency_cm-1": 1085, "symmetry": "A1′", "area_percent_of_strongest": 34, "kinetic_energy_and_motion": "O 100%; stretches C–O symmetrically"}, {"frequency_cm-1": 1438, "symmetry": "E′", "area_percent_of_strongest": 3, "kinetic_energy_and_motion": "C 73%, O 27%; stretches C–O antisymmetrically"}, {"frequency_cm-1": 1441, "symmetry": "E′", "area_percent_of_strongest": "<1", "kinetic_energy_and_motion": "C 73%, O 27%; stretches C–O antisymmetrically"}], "optical_modes_by_where_symmetry_allows_them": {"Raman": "2A1′ + 4E″", "infrared": "4A2″", "Raman and infrared": "9E′", "neither Raman nor infrared": "3A1″ + 4A2′"}, "mean_electronic_permittivity": 2.52}, "measured": ["The measured highest infrared-active phonon that isn't an LO mode is 1432 cm⁻¹, the peak of a broad band, by infrared spectroscopy, on a powder in KBr (Zou et al., RSC Advances, 2015).", "A measured frequency includes anharmonicity, which a harmonic one leaves out, and a mode that the measurement doesn't see can lie higher."], "ground_state": {"method": "r²SCAN", "program": "dft", "energy_above_hull_meV_per_atom": 0, "magnetic_order": "none"}, "notes_on_the_results": {"notes": ["In the vibration at 267 cm⁻¹, with the largest move of an atom taken as 0.1 Å, the first-order changes of length include +0.09 Å for Cd–O (2.26 Å long) and −0.03 Å for K–O (2.83 Å long).", "Polar modes are given at their transverse frequencies, with only the Raman area that is scattered within about 15 cm⁻¹ of those. Their longitudinal and oblique waves scatter at other frequencies, up to 1526 cm⁻¹, and are left out of the lines, the total and the shares.", "The remaining notes are on the crystal's structure and ground state.", "Learned potentials relaxed some other structures of this formula and put them higher, and DFT didn't calculate them, so one may still be lower."]}, "run_times": {"this_property": ["r²SCAN DFPT Γ-point phonons, permittivity and Born charges with their ground state (14 atoms, 75 k-points, further k-points of its own for the field's response): 28 s on 16 vCPUs (AMD EPYC).", "r²SCAN DFPT Raman tensors and χ⁽²⁾ with their ground state (14 atoms, 18 k-points, 75-point k-mesh for the density and further k-points of its own for the field's response): 23 s on 16 vCPUs (AMD EPYC).", "Together these used 14 vCPU-minutes."]}}